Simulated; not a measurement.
{"formula": "CoP", "space_group": "Pnma", "property": "relaxed structure and ground state", "method": {"name": "LAK", "program": "VASP 6.6.1", "in_general": "The crystal is relaxed with density functional theory in VASP, a plane-wave PAW code, using LAK, a meta-GGA functional, with spin. DFT starts from a learned potential's guess (PET-MAD or PET-OMat) where that lies near the starting structure, and from the starting structure too where the guess goes far. A few collinear magnetic orders are tried wherever a moment survives, and the relaxation keeps the starting symmetry unless such an order lowers it. All this is at 0 K, for perfectly ordered crystals, without zero-point energy, spin–orbit coupling, a Hubbard U or long-range dispersion forces. VASP gives the energies, forces and stresses, and our own optimiser moves the atoms and the cell, with the stress corrected for the finite cutoff."}, "caution": "Some of these results are doubtful; see the notes after them.", "structure": {"cell": {"a": 5.08, "b": 3.273, "c": 5.613}, "sites": [["Co", "4c", -0.0022, 0.25, 0.2019], ["P", "4c", 0.1894, 0.25, 0.5781]], "relaxed_in": "LAK", "starting_structure": "a measured one from the Crystallography Open Database", "before_relaxation": {"space_group": "Pnma", "cell": {"a": 5.076, "b": 3.281, "c": 5.599}, "sites": [["Co", "4c", 0.005, 0.25, 0.2], ["P", "4c", 0.19, 0.25, 0.57]]}}, "values": {"volume_Å3_per_atom": 11.67, "density_g_per_cm3": 6.4, "formation_energy_eV_per_atom": -0.243, "band_gap_eV": 0.0, "magnetic_order": "ferromagnetic", "net_spin_moment_μB_per_formula_unit": 0.35, "largest_atomic_spin_moment_μB": 0.4}, "measured": ["Measured at an unlisted temperature: a = 5.076 Å, b = 3.281 Å and c = 5.599 Å (Wyckoff, Crystal Structures, volume 1, 1963; COD 9008928). The relaxed volume is 0.1% larger. In the measured cell, the relaxed fractional coordinates put every atom within 0.05 Å of its measured place."], "notes_on_the_results": {"notes": ["Relaxed CoP: space group Pnma, 8 atoms in the primitive cell, 11.67 Å³ per atom, 6.40 g/cm³", "Neighbours: Co has 6 P at 2.22 to 2.38 Å and 4 Co (2 at 2.60 and 2 at 2.80 Å) [CoP₆ octahedron, angles 71 to 105°]. P has 6 Co at 2.22 to 2.38 Å.", "Formation energy: −0.243 eV per atom, from ferromagnetic fcc Co (space group Fm-3m; LAK puts this form 66 meV per atom lower than hcp Co) and black P (space group Cmce; measured enthalpies usually start from red P or else from white P, which lies higher).", "Magnetism: undecided, since the lowest states are too close to rank with confidence. One has opposed spins and no net moment, and the results here are for another, which is ferromagnetic, with a net moment of 0.35 μB per formula unit (μ₀M = 0.173 T). The moments within atomic spheres, whose radii are about 0.4 of each atom's shortest bond and so grow with it, are Co 0.40 μB.", "This is the lowest state found from 14 collinear starts. On the structure relaxed from parallel spins, rougher runs with fewer k-points give the states these energies in meV per Co, by the share of Co–Co pairs that are opposed: parallel, 0; none at 2.59 Å, half at 2.80 Å and none at 5.62 Å (0.6 μB on Co), +5.3; none at 2.59 Å, half at 2.80 Å and all at 5.62 Å (0.5 μB on Co), +10.2; half at 2.59 Å, none at 2.80 Å and none at 5.62 Å, +16.3; all at 2.59 Å, half at 2.80 Å and all at 5.62 Å (0.2 μB on Co), +36. With each relaxed and with the full k-points, the best other state of short period lies 5.9 meV per Co higher. An order that turns over less often, as with two layers up and two down, or unevenly, as with one spin in four, lies closer to parallel spins, at +4.4 meV per Co with the full k-points, but isn't counted as the best other state. The list leaves out further states, from +22 up.", "Band gap (LAK): none, so it is a metal. Its electrons could fill whole bands, but these overlap the next by at least 1.62 eV. The density of states at the Fermi level, averaged over about 0.1 eV, is 0.30 per eV per atom. Its spin polarisation is 46%, in favour of the majority spin."]}, "run_times": {"this_calculation": ["VASP, LAK single point, 11 runs (light settings): from 2.6 min (8 atoms, 54 k-points, spin-polarised) to 16 min (16 atoms, 120 k-points, spin-polarised) on 4 vCPUs (AMD EPYC), summing to 76 min.", "VASP, LAK single point, 12 runs (spin-polarised): from 3.8 min (8 atoms, 504 k-points) to 35 min (16 atoms, 189 k-points, light settings) on 16 vCPUs, summing to 2.6 h.", "The learned potential PET-OMat, finite-difference Hessian to precondition DFT's relaxation, 8 runs: from 8 s (8 atoms) to 13 s (16 atoms) on 4 vCPUs (AMD EPYC), summing to 83 s.", "VASP, LAK relaxation, 9 runs: from 7.1 min (8 atoms, 224 k-points, 6 steps) to 78 min (16 atoms, 120 k-points, spin-polarised, 5 steps) on 16 vCPUs, summing to 4.7 h.", "VASP, LAK single point with band energies (8 atoms, 504 k-points, bands at 225 k-points, spin-polarised): 10 min on 16 vCPUs (AMD EPYC).", "Together these used 124 vCPU-hours."]}}